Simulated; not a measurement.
{"formula": "CuCo2Cl6", "space_group": "C2/c", "property": "refractive index and optical absorption", "method": {"name": "r²SCAN+U+rVV10 by independent particles, moved to HSE06's gap, without excitons, local fields, phonons or spin–orbit coupling", "program": "dft", "known_error": "We have no test on magnets, and in our tests on 54 other crystals with direct gaps over 1.2 eV, it missed the refractive index measured below the gap by 3% on average."}, "notes": ["The onsets share the error of HSE06's gap. In our tests on 44 magnetic insulators of 3d metals, HSE06 missed the measured gap, mostly an edge of absorption, by 0.7 eV on average, and was usually too wide.", "Coordinates of k are in the reciprocal axes of the conventional cell.", "The remaining notes are on the crystal's structure and ground state.", "r²SCAN binds monovalent Cu in halides too weakly against divalent Cu and the metal, by 0.3 to 0.5 eV for each Cu atom in our tests against measurement. So it makes the real CuCl, CuBr and CuI unstable, and halides with less Cu too stable.", "r²SCAN+U+rVV10 can choose the wrong magnetic order, or give one to a crystal that really has none."], "caution": "Some of these results are doubtful; see the notes after them.", "values": {"refractive_index_at_long_wavelengths": 1.87, "electronic_permittivity": 3.49, "refractive_index_at_589_nm": 2.0, "refractive_index_at_589_nm_by_polarisation": {"along b": 1.89, "at 7° from c": 1.95, "nearly perpendicular to the bc plane": 2.16}, "birefringence_at_long_wavelengths": 0.135, "birefringence_at_589_nm": 0.268, "abbe_number": null, "onset_of_direct_absorption_at_1_per_μm_eV": 2.41, "onset_above_band_gap_eV": 0.02, "onset_of_direct_absorption_at_10_per_μm_eV": 2.52, "direct_absorption_at_589_nm_per_μm": 0, "efficiency_of_an_ideal_solar_cell_0.5_μm_thick_by_direct_absorption_percent": 14.2}, "structure": {"cell": {"a": 13.361, "b": 11.38, "c": 6.202, "beta": 115.97}, "sites": [["Cu", "4e", 0, 0.1719, 0.25], ["Co", "8f", 0.1931, 0.4067, 0.3071], ["Cl", "8f", 0.1226, 0.0937, 0.6005], ["Cl", "8f", 0.1189, 0.237, 0.1088], ["Cl", "8f", 0.1299, 0.4234, 0.5925]], "relaxed_in": "r²SCAN+U+rVV10 (U = 2.3 eV on Co)", "starting_structure": "a calculated one from the Alexandria database"}, "ground_state": {"method": "r²SCAN+U+rVV10", "program": "dft", "energy_above_hull_meV_per_atom": 91, "magnetic_order": "antiferromagnetic"}, "notes_on_the_results": {"notes": ["Every transition is moved up by 1.38 eV, which makes the least direct gap 2.41 eV, as in HSE06. The band gap in HSE06 is 2.38 eV, and without phonons nothing is absorbed between the two.", "The transition across r²SCAN+U+rVV10's least direct gap, at the zone-boundary point k = (0.5, 0.5, 0), is weak: its Kane energy 2|p|²/m is 0.02 eV, as a mean over polarisations. No transition at that point up to 3.0 eV higher has a mean Kane energy of 1 eV.", "The polarisations' onsets lie close together: their spread, from where one reaches 1 per μm to where all do, is 0.04 eV.", "Up to 9 eV, the mean ε₂, smoothed by 0.1 eV, has 5 peaks, of which the lowest in energy and the most prominent are 1.4 at 2.6 eV, 1.0 at 3.2 eV, 1.6 at 5.0 eV and 1.4 at 6.2 eV.", "The mean index rises by 0.1715 from 656 to 486 nm, for an Abbe number of 5.9, which doesn't count, since the crystal absorbs at or near those wavelengths.", "Sunlight (AM1.5G) offers 7.7 mA/cm² above the band gap of 2.38 eV, of which a film 500 nm thick on a mirror, with no reflection at its front, absorbs 7.4. With only the radiative loss of a perfect absorber with that gap, a film's efficiency would be 14.2%. That is as uncertain as the absorption near the edge.", "The shift exceeds the gap that it corrects, so the strength of the absorption near the edge is uncertain. Where that absorption is strong, the index is uncertain too, even at long wavelengths. In a magnet one shift for all transitions is crude, and those within an ion's own shell, which colour many such crystals, are missing.", "The remaining notes are on the crystal's structure and ground state.", "The crystal's relaxation moved far from the starting structure.", "The crystal has moments on Cu, which has no U, and in our tests on such compounds the gap in r²SCAN+U+rVV10 was typically a third of HSE06's."]}, "run_times": {"this_property": ["HSE06 single point with band energies (18 atoms, 18 k-points, bands at 5 k-points, spin-polarised): 2.2 min on 16 vCPUs (Intel Xeon).", "r²SCAN+U+rVV10 single point with independent-particle optics (18 atoms, 96 k-points, 48-point k-mesh for the optics, 194 bands, k·p interpolation between the k-points, spin-polarised): 2.2 min on 16 vCPUs (Intel Xeon).", "r²SCAN+U+rVV10 single point with independent-particle optics (18 atoms, 96 k-points, 1 k-point for the optics, 47 empty bands, spin-polarised): 2.6 min on 16 vCPUs (Intel Xeon).", "Together these used 1.9 vCPU-hours."]}}